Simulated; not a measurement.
{"formula": "In3VO7", "space_group": "Cmcm", "property": "refractive index and optical absorption", "method": {"name": "r²SCAN by independent particles, moved to HSE06's gap, without excitons, local fields, phonons or spin–orbit coupling", "program": "dft", "known_error": "In our tests on 54 crystals with direct gaps over 1.2 eV, it missed the refractive index measured below the gap by 3% on average, while Abbe numbers were about a quarter too high, and absorption near the edge was often only half the measured."}, "notes": ["The onsets share the error of HSE06's gap. In our tests on 25 oxides of early transition metals to which it gave 2 to 4 eV, HSE06 missed the measured gap, mostly an edge of absorption, by 0.4 eV on average, and was usually too wide.", "Coordinates of k are in the reciprocal axes of the conventional cell.", "The remaining notes are on the crystal's structure and ground state.", "The gap in r²SCAN is typically 20 to 30% too narrow, by our tests."], "structure": {"cell": {"a": 10.263, "b": 7.384, "c": 6.953}, "sites": [["In", "4c", 0, 0.4403, 0.25], ["In", "8d", 0.25, 0.25, 0], ["V", "4c", 0, 0.9779, 0.25], ["O", "4a", 0, 0, 0], ["O", "8e", 0.3652, 0, 0], ["O", "8g", 0.1268, 0.1952, 0.25], ["O", "8g", 0.1326, 0.8257, 0.25]], "relaxed_in": "r²SCAN", "starting_structure": "a calculated one from the Alexandria database"}, "values": {"refractive_index_at_long_wavelengths": 2.34, "electronic_permittivity": 5.45, "refractive_index_at_589_nm": 2.5, "refractive_index_at_589_nm_by_polarisation": {"along a": 2.44, "along b": 2.32, "along c": 2.73}, "birefringence_at_long_wavelengths": 0.309, "birefringence_at_589_nm": 0.417, "abbe_number": 8.9, "onset_of_direct_absorption_at_1_per_μm_eV": 3.03, "onset_above_band_gap_eV": 0.37, "onset_of_direct_absorption_at_10_per_μm_eV": 3.27, "direct_absorption_at_589_nm_per_μm": 0, "efficiency_of_an_ideal_solar_cell_0.5_μm_thick_by_direct_absorption_percent": 4.0}, "ground_state": {"method": "r²SCAN", "program": "dft", "energy_above_hull_meV_per_atom": 66, "magnetic_order": "none"}, "notes_on_the_results": {"notes": ["Every transition is moved up by 0.94 eV, which makes the least direct gap 2.80 eV, as in HSE06. The band gap in HSE06 is 2.66 eV, and without phonons nothing is absorbed between the two.", "The transition across r²SCAN's least direct gap, at the zone-boundary point k = (1, 0, 0), is weak: its Kane energy 2|p|²/m is 0.02 eV, as a mean over polarisations (0.00 along a, 0.07 along b and 0.00 along c). The first transition at that point whose mean Kane energy is 1 eV or more lies 0.59 eV higher.", "Some polarisation reaches 1 per μm at 3.01 eV, and at 3.13 eV all of them do, a spread of 0.11 eV. By axis, it is first reached at 3.13 eV along a, 3.07 eV along b and 3.01 eV along c.", "Up to 10 eV, the mean ε₂, smoothed, has peaks of 6.5 at 3.6 eV, 6.0 at 4.3 eV, 4.6 at 6.5 eV and 3.7 at 8.2 eV.", "Sunlight (AM1.5G) offers 4.4 mA/cm² above the band gap of 2.66 eV, of which a film 500 nm thick on a mirror, with no reflection at its front, absorbs 1.9 by direct transitions. With only the radiative loss of a perfect absorber with that gap, a film's efficiency would be 4.0%."]}, "run_times": {"this_property": ["HSE06 single point with band energies (22 atoms, 48 k-points, bands at 2 k-points): 34 s on 16 vCPUs (AMD EPYC).", "r²SCAN single point with independent-particle optics, 2 runs (22 atoms, 60 k-points): 21 s (1 k-point for the optics, 41 empty bands) and 7.5 min (70 empty bands) on 4 vCPUs (AMD EPYC).", "Together these used 41 vCPU-minutes."]}}